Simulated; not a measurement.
{"formula": "Sc4NS", "space_group": "C2/m", "property": "optical response and colour of a metal", "method": {"name": "r²SCAN", "program": "dft", "known_error": "In our tests on 21 metals, its reflectance near 633 nm missed the measured one by 4 percentage points in the median, but by 19 to 28 in copper, TiN and AuAl₂, and in an earlier test by 38 in VN."}, "notes": ["The spectrum is that of independent particles, without local fields or spin–orbit coupling. The free electrons' damping isn't calculated, but taken as 0.1 eV. The transitions between bands are smeared by 0.1 eV, and their lifetimes, which would smooth peaks and dips, are left out.", "A reflectance is a flat surface's at normal incidence, and the colour is that of its mirror reflection in daylight. They and ε are means over polarisations. The film is free-standing and has that mean ε, and the sunlight is AM1.5G. The sphere is far smaller than the wavelength, and a value for a range is a mean over photon energy.", "These are the figures of the magnetic order that is given, and can change much with that order. The plasma energy and colour can be far off if the moments are false.", "The lowest plasmon is taken as the first energy at which ε₁ rises through zero with an ε₂ under 2, or under 5 if that zero is sharp. The strongest peak of energy loss can lie far higher. Over 8 eV ε₁ often grazes zero, so the plasmon can be many eV wide, and another zero could have counted. Its energy hasn't been tested against measurement."], "caution": "The crystal's structure or ground state is in some doubt; see the notes after the results.", "values": {"unscreened_plasma_energy_of_free_electrons_eV": 1.63, "least_unscreened_plasma_energy_over_polarisations_eV": 0.64, "polarisation_of_plasmon_and_onset": "in the direction in which the crystal conducts best", "lowest_plasmon_eV": 14.24, "interband_onset_eV": null, "reflectance_percent": {"450 nm": 38, "550 nm": 43, "633 nm": 50, "650 nm": 50}, "permittivity_at_633_nm": {"ε1": -1.8, "ε2": 14}, "interband_ε2": {"0.5 eV": 48, "0.75 eV": 38, "1 eV": 28, "1.25 eV": 20, "1.5 eV": 19, "2 eV": 13, "3 eV": 6.5, "5 eV": 5.9}, "plasmonic_quality_−ε1/ε2_at_633_nm": 0.13, "colour_CIELAB": {"L*": 72, "a*": 2, "b*": 6, "C*": 7}, "sunlight_absorbed_by_an_opaque_piece_percent": 50, "daylight_through_a_10_nm_film_percent": 39, "width_of_hyperbolic_range_eV": 0.0, "absorption_of_a_small_sphere_in_water_um2_per_um3": {"400 to 700 nm": 26, "700 to 1350 nm": 6.9}, "mean_interband_ε2_from_800_to_2500_nm": 30}, "structure": {"cell": {"a": 11.021, "b": 3.383, "c": 6.027, "beta": 100.27}, "sites": [["Sc", "4i", 0.125, 0, 0.3353], ["Sc", "4i", 0.384, 0, 0.1019], ["N", "2a", 0, 0, 0], ["S", "2d", 0, 0.5, 0.5]], "relaxed_in": "r²SCAN", "starting_structure": "a calculated one from the Alexandria database"}, "ground_state": {"method": "r²SCAN", "program": "dft", "energy_above_hull_meV_per_atom": 85, "magnetic_order": "antiferromagnetic"}, "notes_on_the_results": {"notes": ["The free electrons' plasma energy is 1.63 eV (2.5 along b, 1.1 along c and 0.6 perpendicular to the bc plane). The plasmon is given for light polarised in the direction in which the crystal conducts best. That polarisation's ε₁ first rises through zero at 0.28 eV, but with an ε₂ of 53 that is too damped to count as a plasmon. The lowest zero that is sharp, or has little loss, is the plasmon at 14.24 eV.", "Up to 8 eV, the mean ε₂ of the transitions between bands has local peaks of 49 at 0.5 eV and 7.0 at 6.0 eV. For light polarised in the direction in which the crystal conducts best, the ε₂ of the transitions between bands is already over 1 at 0.3 eV, the lowest energy that is looked at, so no onset is given. A clear window, in which it stays under 1 just above the plasmon, is looked for only where the plasmon lies under 5 eV.", "At 633 nm, by axis, ε is −2.6 + 10i along b, −2.3 + 22i along a and −0.53 + 9.6i perpendicular to the ab plane. Depending on the polarisation, the reflectance runs from 43 to 57%, a contrast of 15 points by the unrounded values.", "The absorption of a small sphere of it in water has no strong, clear peak between 0.5 and 5 eV, but rises to 53 μm² per μm³ by 5 eV. The sphere's plasmon needs ε₁ near −3.5 and a small ε₂.", "From 2.07 eV to 3.28 eV, ε₁ is negative for one polarisation and positive for another, and that is the widest of several such stretches. But to count as hyperbolic it has to be larger in size than ε₂ in both, and no such range is 0.05 eV wide. Within that stretch it comes nearest at 2.32 eV, where ε is −3.3 + 12i along a and 2.0 + 8.9i perpendicular to the ab plane.", "The remaining notes are on the crystal's structure and ground state.", "Only some starts reach its moments, and DFT often gives such a metal moments that the real one lacks, so this one's may not be real."]}, "run_times": {"this_property": ["r²SCAN single point with independent-particle optics (6 atoms, 864 k-points, 81 bands, k·p interpolation between the k-points, spin-polarised): 76 s on 16 vCPUs (AMD EPYC)."]}}